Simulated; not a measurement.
{"formula": "Cs2In2(Te4O10)(TeO3)2", "space_group": "P-1", "property": "the band gap in the modified Becke–Johnson potential, a semilocal stand-in for a hybrid", "method": {"name": "the mBJ potential, starting from the crystal as relaxed in r²SCAN", "program": "VASP 6.6.1", "run_in": "mBJ", "in_general": "Tran and Blaha's potential (2009) is made for gaps. It is self-consistent on the ground state's structure and magnetic order, without spin–orbit coupling. In our tests against measured gaps, it erred by 0.2 eV without bias for 29 common s–p semiconductors, where r²SCAN was 0.55 too low. mBJ averaged 0.7 too low for wide-gap insulators, 0.4 for empty d shells and 1.3 for copper(I). Open d shells can be far off. VASP gives the potential and its levels, and our own scripts find the band edges.", "caveats": ["The authors of mBJ fitted its two parameters to the measured band gaps of 23 solids, and this crystal may have been among them."]}, "structure": {"cell": {"a": 5.831, "b": 7.849, "c": 11.349, "alpha": 79.27, "beta": 89.44, "gamma": 70.03}, "sites": [["Cs", "2i", 0.1743, 0.6128, 0.3385], ["In", "1a", 0, 0, 0], ["In", "1f", 0.5, 0, 0.5], ["Te", "2i", 0.0721, 0.8276, 0.6524], ["Te", "2i", 0.2191, 0.5136, 0.9206], ["Te", "2i", 0.4856, 0.0227, 0.1655], ["O", "2i", 0.1108, 0.4708, 0.1016], ["O", "2i", 0.1683, 0.222, 0.4278], ["O", "2i", 0.1724, 0.7611, 0.9194], ["O", "2i", 0.2278, 0.5778, 0.7341], ["O", "2i", 0.2413, 0.127, 0.9025], ["O", "2i", 0.2761, 0.8928, 0.1477], ["O", "2i", 0.2884, 0.8168, 0.5296], ["O", "2i", 0.4076, 0.0775, 0.6733]], "relaxed_in": "r²SCAN", "starting_structure": "a measured one from the Crystallography Open Database"}, "values": {"band_gap_in_mBJ_in_eV": 4.02, "excess_of_the_least_direct_gap_over_the_band_gap_in_mBJ_in_eV": 0.05}, "notes_on_the_results": {"notes": ["Band gap in mBJ, by VASP, on the structure that r²SCAN gave: 4.02 eV, indirect, from a point near k = (0.2, 0.55, 0.46) to the zone-boundary point k = (0.5, 0.5, 0.5). The least direct gap is 4.07 eV, at a point near k = (0.54, 0.37, 0.42). Here k is in the reciprocal axes of the conventional cell.", "The potential's strength c, which follows from the cell's mean of |∇ρ|/ρ, is 1.40. Becke and Johnson's own potential has c = 1.", "Band gap in r²SCAN itself, by our DFT code in the ground state: 3.55 eV, indirect, from a point near k = (0.22, 0.54, 0.47) to a point near k = (0.5, 0.3, 0.33)."]}, "run_times": {"this_calculation": ["VASP, mBJ ground state and band-edge search (26 atoms, 24 k-points): 21 min on 16 vCPUs (AMD EPYC)."]}}